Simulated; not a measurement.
{"material": "amorphous SiO₂/largely crystalline HfO₂ with an oxide layer of 75% Ca and 25% Mg", "family": "dipole layers between amorphous silica and largely crystalline hafnia", "design": {"dopant": "Ca", "codopant": "Mg", "share": 25}, "added_cations_1e14_per_cm2": {"Ca": 5.44, "Mg": 1.81}, "method": "Learned potentials made this structure. NEP89 quenched the two films, and PET-MAD relaxed them, and then, with every mass set to 25 u, melted the middle of the stack at 5000 K, held it at 3200 K for 4.5 ps, cooled it to 1400 K in 9 ps and then to 100 K, and relaxed it. r²SCAN at 500 eV (PAW, Γ point, dipole correction) then relaxed it for up to 12 steps, towards 0.12 eV/Å. Atoms tagged 0 stayed where the potentials put them, and those tagged 2 moved as one body. The undoped stacks' and crystalline oxides' values were calculated beforehand in the DFT code, with the same PAW files. A threshold shift is the vacuum step of a blank, which is the same stack with a layer of HfO₂, less this stack's.", "check_against_measurements": "This method missed its check: for six elements, differences between mean shifts were 0.32 V off, where 0.25 was allowed and predicting no change gives 0.44. That supports a large change's direction, and not its size. The other quantities are unchecked. No measured shift was compared for Ca.", "limits": "There is no silicon channel, gate metal or fixed charge, and the layer was put at the interface by hand. The potentials have no explicit long-range electrostatics. PET-MAD's energies favour large dipoles more than r²SCAN's do, so it probably exaggerates differences between layers. The slab's free faces can set its gap. The melt's height is fixed by an assumed volume for each oxide, which the added thickness mostly repeats.", "note": "This is one small glass. Its step scatters from glass to glass by 0.6 to 1.2 V, depending on the layer, so only the mean of many is a prediction. A state's shares are as the DFT code divides it among the atoms, and another division would give other shares.", "zero_of_the_shifts": "The blank only adds HfO₂ to HfO₂, which should shift nothing, yet its vacuum step lies 0.26 ± 0.05 V from that of the stack with no layer, for an unknown cause. So the zero of these shifts is unsure by about that much, and those from the blank were mostly more negative than the measured ones.", "threshold_shift_of_all_cells_V": {"mean": -0.756, "standard_error": 0.079, "cells": 127, "mean_from_the_stack_with_no_layer": -0.495}, "r2SCAN": {"vacuum_step_hafnia_less_silica_eV": -0.6, "slab_gap_eV": 4.428, "highest_filled_state_shares": {"Si": 0.02, "O": 0.95, "Hf": 0.01, "Ca": 0.01, "Mg": 0.0}, "lowest_empty_state_shares": {"Si": 0.09, "O": 0.59, "Hf": 0.2, "Ca": 0.08, "Mg": 0.04}, "threshold_shift_V": -0.909, "largest_force_left_eV_per_angstrom": 0.41, "dopants": {"Ca": {"effective_coordination_number": 4.85, "oxygen_bond_angstrom": 2.358, "share_of_its_oxygens_on_Si": 0.62, "share_of_its_oxygens_on_Hf": 0.46}, "Mg": {"effective_coordination_number": 3.53, "oxygen_bond_angstrom": 1.961, "share_of_its_oxygens_on_Si": 0.62, "share_of_its_oxygens_on_Hf": 0.38}}, "Si_O_Si_bridges": 42, "oxygens_on_one_Si": 12, "O_O_bonds": 0}, "structure_from_the_learned_potentials": {"cell_angstrom": [10.5, 10.5, 29.0], "elements": "Si O O O O O O Si O Si O O Si O Si Si O O O O O O O Si O Si Si Si O Si O O Si O Si O O O Si Si O O O O O O Si Si O O O O O O Si Si O O O O O Si Si O O O O Si O Si O Si O Hf Hf O Hf Hf Hf O O Hf Hf O O Hf Hf O Hf O O O O O O O Hf O Hf Hf O O O Hf O O O O O O Hf O O Hf O O O Hf O O O Hf O O O Hf O Hf O O O O O O O Hf Hf O Hf Hf O O O O Ca Ca O Ca O O Ca Mg O Ca O O O Ca Mg O", "tags": "0001010101010001011001101010100111000001011010011110001100101100101111101222212122212212112121222111122122112211111112222221122111212121122121111111111111111111", "positions_angstrom": [[4.192, 7.309, 6.522], [10.113, 2.678, 7.198], [5.676, 0.878, 5.4], [4.194, 5.028, 12.321], [7.445, 2.252, 6.905], [6.089, 4.638, 14.019], [2.158, 2.069, 6.676], [7.601, 4.104, 13.914], [2.629, 6.923, 6.294], [1.754, 4.116, 14.954], [1.363, 6.406, 8.622], [2.176, 5.601, 10.839], [7.486, 5.762, 8.856], [6.693, 7.176, 8.743], [5.198, 10.013, 6.219], [8.808, 0.256, 9.994], [8.448, 8.192, 6.655], [7.791, 5.101, 10.319], [9.812, 8.841, 12.527], [10.499, 6.681, 6.255], [5.989, 3.708, 5.532], [4.414, 0.401, 12.399], [1.133, 8.12, 10.634], [3.377, 1.341, 7.472], [10.297, 10.401, 10.503], [1.363, 6.176, 6.995], [0.516, 2.765, 12.242], [5.959, 2.256, 6.282], [3.705, 8.415, 13.248], [1.162, 3.162, 7.358], [6.44, 9.789, 7.24], [8.465, 5.087, 12.849], [1.048, 6.565, 10.203], [10.012, 1.621, 12.854], [8.837, 1.728, 7.503], [5.156, 6.067, 6.162], [8.263, 9.516, 9.058], [6.666, 4.734, 7.902], [5.213, 7.354, 9.36], [9.084, 4.998, 11.335], [4.788, 8.552, 5.616], [7.523, 2.566, 13.183], [4.7, 5.868, 9.908], [4.737, 2.256, 7.382], [7.887, 0.573, 11.37], [1.644, 3.34, 8.914], [6.424, 5.077, 6.308], [8.428, 1.273, 12.812], [2.897, 9.636, 17.91], [1.345, 3.503, 13.41], [9.982, 3.64, 11.329], [8.926, 6.031, 8.173], [8.643, 1.626, 9.11], [3.774, 10.405, 6.888], [3.258, 9.983, 13.129], [8.464, 8.87, 13.5], [4.245, 7.67, 8.119], [7.83, 5.786, 5.807], [5.256, 8.329, 10.611], [1.404, 4.589, 6.671], [1.763, 9.975, 12.334], [0.53, 9.33, 11.536], [8.938, 6.659, 6.662], [8.978, 0.225, 6.89], [3.376, 3.955, 15.088], [2.813, 1.052, 8.969], [10.102, 6.14, 10.826], [2.464, 2.384, 9.917], [1.596, 2.07, 11.241], [3.678, 4.983, 10.827], [7.082, 8.516, 12.76], [8.029, 9.513, 7.448], [4.316, 7.46, 16.097], [9.556, 1.464, 23.173], [4.308, 9.298, 22.072], [0.809, 7.858, 23.597], [6.057, 1.462, 23.174], [0.798, 3.099, 18.043], [9.556, 6.714, 23.172], [4.32, 6.769, 19.466], [2.558, 8.181, 21.78], [7.806, 9.3, 22.076], [2.557, 6.71, 23.169], [4.369, 4.277, 19.944], [0.804, 5.418, 23.539], [0.807, 4.047, 22.071], [9.594, 5.695, 19.471], [7.802, 5.42, 23.546], [2.635, 0.399, 19.47], [0.845, 9.578, 19.813], [7.808, 2.612, 23.6], [9.451, 1.818, 17.714], [6.057, 2.933, 21.784], [4.293, 1.599, 19.772], [7.808, 7.862, 23.6], [4.306, 7.859, 23.598], [7.805, 4.05, 22.074], [2.606, 4.286, 18.04], [7.782, 8.247, 18.411], [6.022, 0.38, 19.452], [2.359, 7.122, 17.861], [2.557, 2.93, 21.779], [4.305, 2.609, 23.598], [4.394, 8.145, 17.93], [7.802, 0.171, 23.548], [9.545, 0.211, 21.589], [8.296, 4.098, 15.347], [7.751, 4.252, 19.824], [0.809, 2.609, 23.598], [2.552, 0.206, 21.587], [2.486, 5.75, 19.438], [6.3, 6.941, 17.823], [4.349, 9.575, 19.962], [4.28, 2.996, 18.347], [1.237, 5.66, 15.055], [5.916, 4.316, 17.831], [0.943, 3.18, 16.021], [0.807, 9.297, 22.072], [9.556, 8.185, 21.784], [6.052, 0.21, 21.588], [0.804, 0.168, 23.541], [4.307, 4.048, 22.071], [2.553, 5.456, 21.587], [7.754, 9.562, 19.977], [6.033, 1.843, 17.895], [6.057, 6.711, 23.173], [6.051, 5.459, 21.586], [6.068, 5.652, 19.435], [0.823, 1.581, 19.48], [0.946, 9.251, 16.303], [4.307, 0.168, 23.544], [7.843, 6.81, 19.82], [6.058, 8.184, 21.785], [2.671, 1.726, 17.728], [9.544, 5.46, 21.587], [7.784, 3.004, 18.188], [9.555, 0.528, 19.447], [9.556, 2.935, 21.784], [2.557, 1.461, 23.171], [0.782, 8.353, 18.155], [4.306, 5.417, 23.543], [9.345, 9.63, 17.997], [9.55, 4.384, 17.905], [0.769, 4.304, 19.869], [9.552, 10.306, 15.891], [5.102, 5.378, 15.92], [7.815, 1.598, 19.661], [5.326, 6.951, 12.657], [9.538, 7.124, 17.817], [0.741, 6.844, 19.728], [4.358, 3.016, 13.255], [5.876, 9.77, 11.732], [3.69, 3.362, 10.413], [2.367, 7.718, 15.07], [6.105, 9.476, 17.964], [8.286, 0.055, 13.892], [8.816, 8.214, 14.918], [9.578, 5.899, 15.787], [2.413, 0.242, 16.356], [2.952, 0.093, 14.59]]}, "structure_after_r2SCAN": {"cell_angstrom": [10.5, 10.5, 29.0], "elements": "Si O O O O O O Si O Si O O Si O Si Si O O O O O O O Si O Si Si Si O Si O O Si O Si O O O Si Si O O O O O O Si Si O O O O O O Si Si O O O O O Si Si O O O O Si O Si O Si O Hf Hf O Hf Hf Hf O O Hf Hf O O Hf Hf O Hf O O O O O O O Hf O Hf Hf O O O Hf O O O O O O Hf O O Hf O O O Hf O O O Hf O O O Hf O Hf O O O O O O O Hf Hf O Hf Hf O O O O Ca Ca O Ca O O Ca Mg O Ca O O O Ca Mg O", "tags": "0001010101010001011001101010100111000001011010011110001100101100101111101222212122212212112121222111122122112211111112222221122111212121122121111111111111111111", "positions_angstrom": [[4.192, 7.309, 6.522], [10.113, 2.678, 7.198], [5.676, 0.878, 5.4], [4.451, 5.194, 12.207], [7.445, 2.252, 6.905], [6.292, 4.642, 13.922], [2.158, 2.069, 6.676], [7.697, 3.94, 13.839], [2.629, 6.923, 6.294], [1.933, 4.041, 14.412], [1.363, 6.406, 8.622], [2.264, 5.677, 10.874], [7.486, 5.762, 8.856], [6.693, 7.176, 8.743], [5.198, 10.013, 6.219], [8.811, 0.248, 9.97], [8.448, 8.192, 6.655], [7.779, 5.147, 10.346], [9.92, 8.908, 12.636], [10.499, 6.681, 6.255], [5.989, 3.708, 5.532], [4.505, 0.518, 11.731], [1.096, 8.093, 10.651], [3.377, 1.341, 7.472], [10.286, 10.373, 10.483], [1.363, 6.176, 6.995], [0.432, 2.712, 11.99], [5.959, 2.256, 6.282], [3.944, 8.825, 13.108], [1.162, 3.162, 7.358], [6.44, 9.789, 7.24], [8.71, 4.906, 12.875], [1.087, 6.539, 10.209], [9.998, 1.618, 12.808], [8.837, 1.728, 7.503], [5.156, 6.067, 6.162], [8.263, 9.516, 9.058], [6.666, 4.734, 7.902], [5.213, 7.354, 9.36], [9.113, 4.9, 11.268], [4.788, 8.552, 5.616], [7.456, 2.486, 13.017], [4.681, 5.798, 9.67], [4.737, 2.256, 7.382], [7.891, 0.513, 11.336], [1.644, 3.34, 8.914], [6.424, 5.077, 6.308], [8.417, 1.22, 12.749], [3.655, 9.704, 17.083], [1.236, 3.672, 12.953], [9.835, 3.457, 11.038], [8.926, 6.031, 8.173], [8.643, 1.626, 9.11], [3.774, 10.405, 6.888], [3.408, 10.286, 12.704], [8.51, 8.914, 13.551], [4.245, 7.67, 8.119], [7.83, 5.786, 5.807], [5.246, 8.234, 10.656], [1.404, 4.589, 6.671], [1.808, 10.021, 12.224], [0.552, 9.342, 11.519], [8.938, 6.659, 6.662], [8.978, 0.225, 6.89], [3.519, 3.856, 14.425], [2.813, 1.052, 8.969], [10.177, 6.024, 10.844], [2.486, 2.382, 9.9], [1.515, 1.929, 11.096], [3.77, 5.062, 10.797], [7.202, 8.58, 12.705], [8.029, 9.513, 7.448], [4.818, 7.374, 15.249], [10.112, 1.388, 22.414], [4.864, 9.222, 21.314], [1.365, 7.783, 22.838], [6.613, 1.386, 22.415], [1.33, 3.003, 17.444], [10.112, 6.638, 22.413], [4.85, 6.712, 18.647], [3.114, 8.105, 21.021], [8.362, 9.224, 21.317], [3.114, 6.634, 22.41], [4.886, 4.24, 19.237], [1.36, 5.342, 22.78], [1.363, 3.971, 21.312], [10.113, 5.678, 18.745], [8.358, 5.344, 22.787], [3.2, 0.297, 18.732], [1.456, 9.484, 19.058], [8.364, 2.537, 22.841], [9.998, 1.787, 17.056], [6.613, 2.857, 21.025], [4.849, 1.497, 19.106], [8.364, 7.786, 22.841], [4.862, 7.783, 22.839], [8.362, 3.974, 21.315], [3.206, 4.294, 17.263], [8.322, 8.225, 17.424], [6.58, 0.291, 18.687], [2.893, 7.15, 17.063], [3.113, 2.854, 21.02], [4.861, 2.534, 22.839], [4.97, 8.107, 17.121], [8.358, 0.095, 22.789], [10.101, 0.135, 20.83], [8.424, 3.67, 15.24], [8.287, 4.223, 19.069], [1.366, 2.533, 22.838], [3.109, 0.13, 20.828], [3.027, 5.728, 18.692], [6.802, 6.901, 17.035], [4.906, 9.462, 19.205], [4.836, 2.907, 17.729], [1.464, 5.58, 14.647], [6.406, 4.265, 17.163], [1.245, 2.965, 15.415], [1.364, 9.221, 21.313], [10.112, 8.109, 21.026], [6.608, 0.134, 20.829], [1.36, 0.092, 22.782], [4.863, 3.972, 21.312], [3.11, 5.38, 20.828], [8.312, 9.49, 19.148], [6.512, 1.778, 17.155], [6.613, 6.635, 22.414], [6.607, 5.383, 20.827], [6.632, 5.639, 18.684], [1.336, 1.485, 18.816], [1.535, 9.348, 15.611], [4.864, 0.092, 22.785], [8.39, 6.8, 18.944], [6.614, 8.108, 21.026], [3.166, 1.74, 17.106], [10.101, 5.384, 20.828], [8.272, 3.002, 17.377], [10.022, 0.468, 18.724], [10.113, 2.859, 21.026], [3.113, 1.385, 22.412], [1.236, 8.306, 17.423], [4.863, 5.341, 22.784], [9.952, 9.627, 17.22], [10.091, 4.354, 17.223], [1.359, 4.258, 19.134], [10.336, 10.795, 15.287], [4.948, 5.199, 15.56], [8.301, 1.546, 18.888], [5.5, 7.07, 12.957], [10.125, 7.053, 17.064], [1.293, 6.802, 18.979], [4.644, 2.856, 12.822], [5.966, 9.731, 11.565], [3.648, 3.383, 10.507], [2.651, 7.607, 14.582], [6.641, 9.449, 17.14], [8.354, 0.082, 13.909], [8.779, 8.186, 14.948], [9.82, 5.67, 15.256], [2.998, 0.326, 15.667], [3.302, 0.852, 13.909]]}, "run_times": ["melt and quench of 2 cells with the learned potential PET-MAD, 64 runs (160 atoms): 1,933 to 5,438 s each on 4 vCPUs (AMD EPYC, Intel Xeon).", "r²SCAN relaxation, 127 runs (160 atoms): 93 to 488 s each on 16 vCPUs (AMD EPYC, Intel Xeon).", "HSE06 single point, 4 runs (160 atoms): 426 to 916 s each on 16 vCPUs (AMD EPYC, Intel Xeon)."]}